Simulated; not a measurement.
{"formula": "MgWO4", "space_group": "P2/c", "property": "an insulator's quasiparticle gap, as photoemission measures it", "method": {"name": "a repeat of G₀W₀, starting from the crystal as relaxed in r²SCAN", "program": "VASP 6.6.1", "settings": {"start": "r²SCAN"}, "as_run": ["G₀W₀ was repeated only on a coarser k-mesh and with the smaller bases, with no estimate of the repeat's own error. The corrections for finer meshes and for the largest basis are our DFT code's in both results, and are unchecked."], "by_quantity": ["band gap, least direct gap: G₀W₀ from r²SCAN"], "the_first_calculation_in_general": "One step of many-body perturbation theory corrects a starting functional's band edges for screened exchange and correlation. Excitons, phonons and spin–orbit coupling, which usually lower absorption edges, are left out. Started from r²SCAN it averaged 0.1 eV above 24 simple solids' measured gaps, and started from HSE06 0.3, scattering by 0.2. From r²SCAN, shallow filled d levels left gaps too narrow, by 1.4 eV in CuCl and 0.5 in ZnO, probably partly because our basis is incomplete. Our DFT code calculates the quasiparticle levels. Our own scripts extrapolate them in plane waves and k-points, interpolate the corrections onto the crystal's denser bands, and for heavy atoms may estimate spin–orbit coupling from its effect in r²SCAN."}, "notes": ["VASP repeated G₀W₀ from r²SCAN on the ground state's structure, with its own PAW files, on 16 k-points. VASP also repeated the runs that extrapolate the basis, up to a cutoff of 165 eV in the screening, on a coarse mesh. The corrections for finer meshes and higher cutoffs are our DFT code's."], "caution": "Some of these results are doubtful; see the notes after them.", "values": {"band_gap_by_G₀W₀_from_r²SCAN_in_eV": 5.49, "least_direct_gap_by_G₀W₀_from_r²SCAN_in_eV": 5.52, "excess_of_the_least_direct_gap_over_the_band_gap_by_G₀W₀_from_r²SCAN_in_eV": 0.03}, "structure": {"cell": {"a": 4.685, "b": 5.687, "c": 4.923, "beta": 90.5}, "sites": [["Mg", "2e", 0, 0.1712, 0.25], ["W", "2f", 0.5, 0.6827, 0.25], ["O", "4g", 0.243, 0.1229, 0.5995], ["O", "4g", 0.284, 0.3925, 0.0634]], "relaxed_in": "r²SCAN", "starting_structure": "a measured one from the Crystallography Open Database"}, "notes_on_the_results": {"notes": ["Band gap by G₀W₀: 5.49 eV with VASP's runs in place of those of our DFT code, against 5.41 from our DFT code alone. The least direct gap is 5.52 eV, against 5.44.", "G₀W₀ was repeated only on a coarser k-mesh and with the smaller bases, with no estimate of the repeat's own error. The corrections for finer meshes and for the largest basis are our DFT code's in both results, and are unchecked."]}, "run_times": {"this_calculation": ["VASP, G₀W₀@r²SCAN quasiparticle energies with their ground state, 4 runs (12 atoms): from 71 s (4 k-points, 368 bands, 105 eV screening cutoff) to 8.4 min (16 k-points, 352 bands, 100 eV screening cutoff) on 16 vCPUs, summing to 14 min."]}}